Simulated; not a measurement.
{"formula": "AgCrSnS3", "space_group": "Cmcm", "property": "band gap and magnetic moments under pressure", "method": {"name": "r²SCAN, from cells of slightly less and more volume with the shape and atoms relaxed, at 0 K", "program": "dft", "known_error": "In our tests of r²SCAN on nine mostly stiff crystals without moments, the gap's dE/d ln V was on average 1.0 eV from the measured one and its dE/dP 7 meV per GPa, though a soft crystal's error per GPa can be many times that, and those tests say nothing of a magnet's slopes."}, "notes": ["The slopes leave out spin–orbit coupling, which can change them.", "The remaining notes are on the crystal's structure and ground state.", "r²SCAN can choose the wrong magnetic order, or give one to a crystal that really has none."], "caution": "Some of these results are doubtful; see the notes after them.", "values": {"gap_slope_with_pressure_meV_per_GPa": 3.4, "gap_slope_with_log_volume_eV": -0.18, "least_direct_gap_slope_with_log_volume_eV": 0.72, "log_moment_slope_with_log_volume": 0.26, "hydrostatic_bulk_modulus_GPa": 53.1}, "structure": {"cell": {"a": 3.58, "b": 14.704, "c": 9.624}, "sites": [["Ag", "4c", 0, 0.3169, 0.25], ["Cr", "4a", 0, 0, 0], ["Sn", "4c", 0, 0.6626, 0.25], ["S", "4c", 0, 0.0376, 0.25], ["S", "8f", 0, 0.3903, 0.0219]], "relaxed_in": "r²SCAN", "starting_structure": "a calculated one from the Open Quantum Materials Database"}, "ground_state": {"method": "r²SCAN", "program": "dft", "energy_above_hull_meV_per_atom": 54, "band_gap_eV": 0.61, "band_gap_with_spin_orbit_eV": 0.59, "magnetic_order": "antiferromagnetic"}, "notes_on_the_results": {"notes": ["With 2% less and more volume (steps of 0.02 in ln V), and the shape and atoms relaxed, in the same magnetic order, the pressure changes by +1.10 and −1.03 GPa, which is a bulk modulus of 53.1 GPa. Each 1% of volume changes a by 0.32%, b by 0.67% and c by 0.02%.", "The r²SCAN gap changes by +1 meV when squeezed and by −6 meV when stretched, so dE/d ln V is −0.18 eV and dE/dP is 3.4 meV per GPa. The two sides differ, so that slope is rough.", "The least direct gap changes by −11 meV when squeezed and by +18 meV when stretched, so its dE/d ln V is 0.72 eV and its dE/dP is −13.6 meV per GPa. The two sides differ, so that slope is rough.", "The integral of the spin density's size, which is 0.57 μB per atom, changes by −0.52% when squeezed and by +0.53% when stretched, so d ln m/d ln V is 0.26.", "A slope of under 1 eV in the volume is within the method's error, so even its sign is unsure.", "The remaining notes are on the crystal's structure and ground state.", "In rougher runs, whose k-points may differ, another magnetic order lies only 3.5 meV per Cr above the one that is given, and has a gap in r²SCAN that is about 0.4 eV narrower.", "Without a U, the gap in r²SCAN of a compound with moments on an open d shell can be several times too narrow."]}, "run_times": {"this_property": ["r²SCAN relaxation in a fixed cell, 8 runs (12 atoms, 192 k-points, spin-polarised): from 22 s to 1.9 min (both of those: 5 steps) on 16 vCPUs, summing to 7.7 min.", "r²SCAN single point with band energies, 3 runs (12 atoms, 192 k-points, spin-polarised): from 9 s (bands at 31 k-points) to 20 s (bands at 32 k-points) on 16 vCPUs, summing to 46 s.", "Together these used 2.3 vCPU-hours."]}}